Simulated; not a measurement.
{"formula": "Pt5GaSn", "space_group": "P4/mmm", "property": "optical response and colour of a metal", "method": {"name": "r²SCAN", "program": "dft", "known_error": "In our tests on 21 metals, its reflectance near 633 nm missed the measured one by 4 percentage points in the median, but by 19 to 28 in copper, TiN and AuAl₂, and in an earlier test by 38 in VN."}, "notes": ["The spectrum is that of independent particles, without local fields or spin–orbit coupling. The free electrons' damping isn't calculated, but taken as 0.1 eV. The transitions between bands are smeared by 0.1 eV, and their lifetimes, which would smooth peaks and dips, are left out.", "A reflectance is a flat surface's at normal incidence, and the colour is that of its mirror reflection in daylight. They and ε are means over polarisations. The film is free-standing and has that mean ε, and the sunlight is AM1.5G. The sphere is far smaller than the wavelength, and a value for a range is a mean over photon energy.", "The lowest plasmon is taken as the first energy at which ε₁ rises through zero with an ε₂ under 2, or under 5 if that zero is sharp. The strongest peak of energy loss can lie far higher. Over 8 eV ε₁ often grazes zero, so the plasmon can be many eV wide, and another zero could have counted. Its energy hasn't been tested against measurement."], "structure": {"cell": {"a": 4.004, "c": 7.156}, "sites": [["Pt", "1a", 0, 0, 0], ["Pt", "4i", 0, 0.5, 0.2826], ["Ga", "1b", 0, 0, 0.5], ["Sn", "1c", 0.5, 0.5, 0]], "relaxed_in": "r²SCAN", "starting_structure": "a calculated one from the Alexandria database"}, "values": {"unscreened_plasma_energy_of_free_electrons_eV": 4.48, "least_unscreened_plasma_energy_over_polarisations_eV": 4.22, "polarisation_of_plasmon_and_onset": "none, as they are those of the mean ε", "lowest_plasmon_eV": 20.99, "interband_onset_eV": null, "reflectance_percent": {"450 nm": 59, "550 nm": 60, "633 nm": 62, "650 nm": 63}, "permittivity_at_633_nm": {"ε1": -4.6, "ε2": 29}, "interband_ε2": {"0.5 eV": 36, "0.75 eV": 24, "1 eV": 21, "1.25 eV": 29, "1.5 eV": 45, "2 eV": 28, "3 eV": 15, "5 eV": 6.8}, "plasmonic_quality_−ε1/ε2_at_633_nm": 0.16, "colour_CIELAB": {"L*": 82, "a*": 2, "b*": 2, "C*": 2}, "sunlight_absorbed_by_an_opaque_piece_percent": 39, "daylight_through_a_10_nm_film_percent": 18, "width_of_hyperbolic_range_eV": 0.0, "absorption_of_a_small_sphere_in_water_um2_per_um3": {"400 to 700 nm": 13, "700 to 1350 nm": 3.4}, "mean_interband_ε2_from_800_to_2500_nm": 29}, "ground_state": {"method": "r²SCAN", "program": "dft", "energy_above_hull_meV_per_atom": 50, "magnetic_order": "none"}, "notes_on_the_results": {"notes": ["The free electrons' plasma energy is 4.48 eV (4.6 across c and 4.2 along c). The mean ε₁ first rises through zero at 0.89 eV, but with an ε₂ of 23 that is too damped to count as a plasmon. The lowest zero that is sharp, or has little loss, is the plasmon at 20.99 eV.", "Up to 8 eV, the mean ε₂ of the transitions between bands has a local peak of 46 at 1.6 eV. It is already over 1 at 0.3 eV, the lowest energy that is looked at, so no onset is given. A clear window, in which it stays under 1 just above the plasmon, is looked for only where the plasmon lies under 5 eV.", "At 633 nm, depending on the polarisation, it reflects 62% across c and 64% along c, a contrast of 3 points by the unrounded values.", "The absorption of a small sphere of it in water has no strong, clear peak between 0.5 and 5 eV, but rises to 61 μm² per μm³ by 5 eV. The sphere's plasmon needs ε₁ near −3.5 and a small ε₂.", "From 5.47 eV to 6.24 eV, ε₁ is negative for one polarisation and positive for another, and that is the widest of several such stretches. But to count as hyperbolic it has to be larger in size than ε₂ in both, and no such range is 0.05 eV wide. Within that stretch it comes nearest at 5.72 eV, where ε is −0.72 + 7.0i across c and 1.2 + 7.0i along c."]}, "run_times": {"this_property": ["r²SCAN single point with independent-particle optics (7 atoms, 512 k-points, 120 bands, k·p interpolation between the k-points): 1.8 min on 4 vCPUs (Intel Xeon)."]}}